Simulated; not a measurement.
{"series": "Responses to fields and strains: GaN with n La on cation sites, in a cell of 48 formula units, as a film at +2% strain", "what_changes": "the number n", "about": "These values are gathered from the members' own records, and the series may have further members that aren't given here. A pair of members is compared in the methods that have both. The methods disagree on it if two put it in opposite orders, each by more than any stated margin, and it's otherwise too close to tell if one is within that margin. Signs are counted likewise. A percentage is null where the mean size is within the margin. Agreement between methods doesn't show that they're right.", "quantities": [{"quantity": "the wurtzite phase's static permittivity along c", "methods_and_checks": ["DFT, for one domain at 0 K, from structures that the learned potential PET-MAD proposed. Each functional has its own relaxations. Against measurements, the static permittivity of stress-free cells in r²SCAN+rVV10 had errors of +0 to +1% (2 values) in GaN."], "members": [{"member": "n = 0 (Ga48N48)", "r²SCAN+rVV10": 10.78, "r²SCAN": 10.85, "PBEsol": 11.48, "LDA": 10.97}, {"member": "n = 4 (Ga44La4N48)", "r²SCAN+rVV10": 12.69, "r²SCAN": 12.79, "PBEsol": 13.58, "LDA": 13.03}, {"member": "n = 8 (Ga40La8N48)", "r²SCAN+rVV10": 14.72, "r²SCAN": 14.87, "PBEsol": 15.83, "LDA": 15.25}, {"member": "n = 16 (Ga32La16N48)", "r²SCAN+rVV10": 21.21, "r²SCAN": 23.51, "PBEsol": 23.23, "LDA": 21.43}], "agreement": {"margin": 0.05, "all methods": {"on_each_member's_sign": {"agree": 4, "disagree": 0}, "on_each_pair's_order": {"agree": 6, "disagree": 0}}, "r²SCAN against r²SCAN+rVV10": {"on_each_member's_sign": {"agree": 4, "disagree": 0}, "on_each_pair's_order": {"agree": 6, "disagree": 0}, "mean_difference": 0.655, "mean_absolute_difference_as_percent_of_the_mean_size": 4.4, "mean_absolute_difference_in_changes_between_members_as_percent_of_their_mean_size": 20.2}, "PBEsol against r²SCAN+rVV10": {"on_each_member's_sign": {"agree": 4, "disagree": 0}, "on_each_pair's_order": {"agree": 6, "disagree": 0}, "mean_difference": 1.18, "mean_absolute_difference_as_percent_of_the_mean_size": 7.9, "mean_absolute_difference_in_changes_between_members_as_percent_of_their_mean_size": 12.5}, "LDA against r²SCAN+rVV10": {"on_each_member's_sign": {"agree": 4, "disagree": 0}, "on_each_pair's_order": {"agree": 6, "disagree": 0}, "mean_difference": 0.32, "mean_absolute_difference_as_percent_of_the_mean_size": 2.2, "mean_absolute_difference_in_changes_between_members_as_percent_of_their_mean_size": 3.4}}}, {"quantity": "the wurtzite phase's e33, in C/m²", "methods_and_checks": ["DFT, for one domain at 0 K, from structures that the learned potential PET-MAD proposed. Each functional has its own relaxations. This quantity wasn't checked against measurements in GaN."], "members": [{"member": "n = 0 (Ga48N48)", "r²SCAN+rVV10": 1.02, "r²SCAN": 0.96, "PBEsol": 0.97, "LDA": 1.03}, {"member": "n = 4 (Ga44La4N48)", "r²SCAN+rVV10": 1.16, "r²SCAN": 1.1, "PBEsol": 1.18, "LDA": 1.24}, {"member": "n = 8 (Ga40La8N48)", "r²SCAN+rVV10": 1.16, "r²SCAN": 1.1, "PBEsol": 1.23, "LDA": 1.28}, {"member": "n = 16 (Ga32La16N48)", "r²SCAN+rVV10": 1.44, "r²SCAN": 1.06, "PBEsol": 1.71, "LDA": 1.45}], "agreement": {"margin": 0.015, "all methods": {"on_each_member's_sign": {"agree": 4, "disagree": 0}, "on_each_pair's_order": {"agree": 3, "disagree": 2, "too_close_to_tell": 1}}, "r²SCAN against r²SCAN+rVV10": {"on_each_member's_sign": {"agree": 4, "disagree": 0}, "on_each_pair's_order": {"agree": 3, "disagree": 2, "too_close_to_tell": 1}, "mean_difference": -0.14, "mean_absolute_difference_as_percent_of_the_mean_size": 11.7, "mean_absolute_difference_in_changes_between_members_as_percent_of_their_mean_size": 76.2}, "PBEsol against r²SCAN+rVV10": {"on_each_member's_sign": {"agree": 4, "disagree": 0}, "on_each_pair's_order": {"agree": 5, "disagree": 0, "too_close_to_tell": 1}, "mean_difference": 0.0775, "mean_absolute_difference_as_percent_of_the_mean_size": 8.6, "mean_absolute_difference_in_changes_between_members_as_percent_of_their_mean_size": 80.2}, "LDA against r²SCAN+rVV10": {"on_each_member's_sign": {"agree": 4, "disagree": 0}, "on_each_pair's_order": {"agree": 5, "disagree": 0, "too_close_to_tell": 1}, "mean_difference": 0.055, "mean_absolute_difference_as_percent_of_the_mean_size": 4.6, "mean_absolute_difference_in_changes_between_members_as_percent_of_their_mean_size": 31.7}}}, {"quantity": "the wurtzite phase's d33 with its plane clamped, in pm/V", "methods_and_checks": ["DFT, for one domain at 0 K, from structures that the learned potential PET-MAD proposed. Each functional has its own relaxations. This quantity wasn't checked against measurements in GaN."], "members": [{"member": "n = 0 (Ga48N48)", "r²SCAN+rVV10": 2.81, "r²SCAN": 2.67, "PBEsol": 2.85, "LDA": 2.82}, {"member": "n = 4 (Ga44La4N48)", "r²SCAN+rVV10": 3.75, "r²SCAN": 3.59, "PBEsol": 4.05, "LDA": 3.96}, {"member": "n = 8 (Ga40La8N48)", "r²SCAN+rVV10": 4.29, "r²SCAN": 4.12, "PBEsol": 4.91, "LDA": 4.77}, {"member": "n = 16 (Ga32La16N48)", "r²SCAN+rVV10": 8.14, "r²SCAN": 5.72, "PBEsol": 11.41, "LDA": 7.67}], "agreement": {"margin": 0.05, "all methods": {"on_each_member's_sign": {"agree": 4, "disagree": 0}, "on_each_pair's_order": {"agree": 6, "disagree": 0}}, "r²SCAN against r²SCAN+rVV10": {"on_each_member's_sign": {"agree": 4, "disagree": 0}, "on_each_pair's_order": {"agree": 6, "disagree": 0}, "mean_difference": -0.723, "mean_absolute_difference_as_percent_of_the_mean_size": 15.2, "mean_absolute_difference_in_changes_between_members_as_percent_of_their_mean_size": 41.4}, "PBEsol against r²SCAN+rVV10": {"on_each_member's_sign": {"agree": 4, "disagree": 0}, "on_each_pair's_order": {"agree": 6, "disagree": 0}, "mean_difference": 1.06, "mean_absolute_difference_as_percent_of_the_mean_size": 22.3, "mean_absolute_difference_in_changes_between_members_as_percent_of_their_mean_size": 60.6}, "LDA against r²SCAN+rVV10": {"on_each_member's_sign": {"agree": 4, "disagree": 0}, "on_each_pair's_order": {"agree": 6, "disagree": 0}, "mean_difference": 0.0575, "mean_absolute_difference_as_percent_of_the_mean_size": 6.2, "mean_absolute_difference_in_changes_between_members_as_percent_of_their_mean_size": 18.5}}}, {"quantity": "the wurtzite phase's thickness coupling kt², in %", "methods_and_checks": ["DFT, for one domain at 0 K, from structures that the learned potential PET-MAD proposed. Each functional has its own relaxations. This quantity wasn't checked against measurements in GaN."], "members": [{"member": "n = 0 (Ga48N48)", "r²SCAN+rVV10": 2.9, "r²SCAN": 2.6, "PBEsol": 2.7, "LDA": 2.9}, {"member": "n = 4 (Ga44La4N48)", "r²SCAN+rVV10": 3.7, "r²SCAN": 3.4, "PBEsol": 3.8, "LDA": 4.1}, {"member": "n = 8 (Ga40La8N48)", "r²SCAN+rVV10": 3.7, "r²SCAN": 3.3, "PBEsol": 4.1, "LDA": 4.3}, {"member": "n = 16 (Ga32La16N48)", "r²SCAN+rVV10": 5.9, "r²SCAN": 2.8, "PBEsol": 8.7, "LDA": 5.6}], "agreement": {"margin": 0.15, "all methods": {"on_each_member's_sign": {"agree": 4, "disagree": 0}, "on_each_pair's_order": {"agree": 3, "disagree": 2, "too_close_to_tell": 1}}, "r²SCAN against r²SCAN+rVV10": {"on_each_member's_sign": {"agree": 4, "disagree": 0}, "on_each_pair's_order": {"agree": 3, "disagree": 2, "too_close_to_tell": 1}, "mean_difference": -1.03, "mean_absolute_difference_as_percent_of_the_mean_size": 25.3, "mean_absolute_difference_in_changes_between_members_as_percent_of_their_mean_size": 94.4}, "PBEsol against r²SCAN+rVV10": {"on_each_member's_sign": {"agree": 4, "disagree": 0}, "on_each_pair's_order": {"agree": 5, "disagree": 0, "too_close_to_tell": 1}, "mean_difference": 0.775, "mean_absolute_difference_as_percent_of_the_mean_size": 21.6, "mean_absolute_difference_in_changes_between_members_as_percent_of_their_mean_size": 103.3}, "LDA against r²SCAN+rVV10": {"on_each_member's_sign": {"agree": 4, "disagree": 0}, "on_each_pair's_order": {"agree": 5, "disagree": 0, "too_close_to_tell": 1}, "mean_difference": 0.175, "mean_absolute_difference_as_percent_of_the_mean_size": 8.0, "mean_absolute_difference_in_changes_between_members_as_percent_of_their_mean_size": 34.4}}}, {"quantity": "the wurtzite phase's C33, in GPa", "methods_and_checks": ["DFT, for one domain at 0 K, from structures that the learned potential PET-MAD proposed. Each functional has its own relaxations. Against measurements, the stiffness of stress-free cells in r²SCAN+rVV10 had errors of −2 to +5% (5 values) in GaN."], "members": [{"member": "n = 0 (Ga48N48)", "r²SCAN+rVV10": 362.0, "r²SCAN": 359.0, "PBEsol": 343.0, "LDA": 367.0}, {"member": "n = 4 (Ga44La4N48)", "r²SCAN+rVV10": 311.0, "r²SCAN": 307.0, "PBEsol": 291.0, "LDA": 312.0}, {"member": "n = 8 (Ga40La8N48)", "r²SCAN+rVV10": 270.0, "r²SCAN": 267.0, "PBEsol": 251.0, "LDA": 269.0}, {"member": "n = 16 (Ga32La16N48)", "r²SCAN+rVV10": 177.0, "r²SCAN": 185.0, "PBEsol": 150.0, "LDA": 190.0}], "agreement": {"margin": 1.5, "all methods": {"on_each_member's_sign": {"agree": 4, "disagree": 0}, "on_each_pair's_order": {"agree": 6, "disagree": 0}}, "r²SCAN against r²SCAN+rVV10": {"on_each_member's_sign": {"agree": 4, "disagree": 0}, "on_each_pair's_order": {"agree": 6, "disagree": 0}, "mean_difference": -0.5, "mean_absolute_difference_as_percent_of_the_mean_size": 1.6, "mean_absolute_difference_in_changes_between_members_as_percent_of_their_mean_size": 6.0}, "PBEsol against r²SCAN+rVV10": {"on_each_member's_sign": {"agree": 4, "disagree": 0}, "on_each_pair's_order": {"agree": 6, "disagree": 0}, "mean_difference": -21.2, "mean_absolute_difference_as_percent_of_the_mean_size": 7.6, "mean_absolute_difference_in_changes_between_members_as_percent_of_their_mean_size": 4.2}, "LDA against r²SCAN+rVV10": {"on_each_member's_sign": {"agree": 4, "disagree": 0}, "on_each_pair's_order": {"agree": 6, "disagree": 0}, "mean_difference": 4.5, "mean_absolute_difference_as_percent_of_the_mean_size": 1.8, "mean_absolute_difference_in_changes_between_members_as_percent_of_their_mean_size": 7.7}}}]}